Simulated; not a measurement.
{"formula": "MnGe2", "space_group": "I4/mcm", "property": "Bader charges", "method": {"name": "r²SCAN, with Bader's analysis of the density", "program": "our DFT code", "known_error": "In our tests on over 100 crystals, our DFT code's and VASP's mean charges of an element differed by 0.01 e in the median, and by about 0.3 e at most, in perchlorates, where our DFT code's match a calculation with all the electrons."}, "notes": ["A Bader charge is not an oxidation state: in a salt it's usually smaller, and in an alloy it also counts how the atoms share the space.", "Our own script averages the atoms' charges, and gives any maximum of the density on a bond between two like atoms of a non-metal or metalloid to those atoms.", "Electrons between the atoms, as in an electride, count as an atom's unless the density has a maximum there.", "The remaining notes are on the crystal's structure and ground state.", "r²SCAN can give a metal moments that are too large, or that the real one lacks, and can choose the wrong order."], "caution": "The crystal's structure or ground state is in some doubt; see the notes after the results.", "values": {"mean_charges_e": {"Mn": 0.34, "Ge": -0.17}, "mean_basin_volumes_Å3": {"Mn": 11.4, "Ge": 17.1}}, "structure": {"cell": {"a": 6.015, "c": 5.041}, "sites": [["Mn", "4a", 0, 0, 0.25], ["Ge", "8h", 0.1551, 0.6551, 0]], "relaxed_in": "r²SCAN", "starting_structure": "a calculated one from the Materials Project"}, "ground_state": {"method": "r²SCAN", "program": "our DFT code", "energy_above_hull_meV_per_atom": 172, "magnetic_order": "antiferromagnetic"}, "notes_on_the_results": {"notes": ["The remaining notes are on the crystal's structure and ground state.", "In its magnetic order, a distortion shifts atoms by up to 0.02 Å, which is averaged out in the structure that is given."]}, "run_times": {"this_property": ["Our DFT code, r²SCAN single point with Bader charges (12 atoms, 500 k-points, spin-polarised): 38 s on 16 vCPUs (Intel Xeon)."]}}